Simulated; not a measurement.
{"formula": "Tl2BiAsTe4", "space_group": "P2/m", "property": "relaxed structure and formation energy", "method": {"name": "r²SCAN+rVV10", "program": "dft"}, "notes": ["A learned potential took the relaxation's first steps, and DFT finished it. No distortion of lower symmetry was looked for, except any that an order of spins or orbitals brings, so the crystal may be unstable against one.", "The hull is built from a list of measured and predicted phases of these elements, in the same method. Most of those were relaxed by a learned potential and then loosely by DFT, which in a few left the potential's cell as it was.", "Without spin–orbit coupling, which lowers free atoms of Tl, Pb, Bi and Po, the cohesive energy is too high.", "A label such as Tl1 counts that element's sites, in the structure's order.", "Our list of phases has no other structure of this formula, so none was compared.", "Without spin–orbit coupling, the gap in r²SCAN+rVV10 of a compound of Pb, Bi or Po can be far wider than the real one, as it is in PbTe and Bi₂Te₃.", "With spin–orbit coupling a gap in r²SCAN+rVV10 is usually too narrow, so it needn't be nearer the real one than the gap without."], "caution": "Some of these results are doubtful; see the notes after them.", "values": {"formation_energy_eV_per_atom": -0.216, "energy_above_hull_meV_per_atom": 27, "cohesive_energy_eV_per_atom": 2.76, "band_gap_eV": 0.2, "gap_is_direct": false, "least_direct_gap_eV": 0.22, "density_g_per_cm3": 7.67, "volume_Å3_per_atom": 32.56, "magnetic_order": "none", "formation_energy_with_spin_orbit_eV_per_atom": -0.163, "band_gap_with_spin_orbit_eV": 0.0, "states_at_fermi_level_with_spin_orbit_per_eV_per_atom": null, "dimensions_of_bonding": 3, "is_polar": false, "nearest_neighbours_Å": {"As–Te": 2.95, "Bi–Te": 3.12, "Tl–Te": 3.3}, "neighbours": {"Tl1": "6 Te at 3.45 Å [TlTe₆ octahedron, angles 79 to 101°]", "Tl2": "6 Te (4 at 3.30 and 2 at 3.31 Å) [TlTe₆ octahedron, angles 78 to 102°]", "Bi": "6 Te at 3.12 Å [BiTe₆ octahedron, angles 84 to 96°]", "As": "6 Te (2 at 2.95 and 4 at 2.96 Å)", "Te1": "1 As at 2.95 Å, 2 Bi at 3.12 Å and 3 Tl (2 at 3.30 and 1 at 3.45 Å)", "Te2": "2 As at 2.96 Å, 1 Bi at 3.12 Å and 3 Tl (1 at 3.31 and 2 at 3.45 Å)"}, "lowest_mixture_of_other_formulas": [{"formula": "TlBiTe2", "space_group": "R-3m", "share_of_atoms": 0.438, "formation_energy_eV_per_atom": -0.345, "structure_is_from": "the Materials Project"}, {"formula": "As2Te3", "space_group": "C2/m", "share_of_atoms": 0.312, "formation_energy_eV_per_atom": -0.007, "structure_is_from": "the Materials Project"}, {"formula": "Tl9BiTe6", "space_group": "I4/m", "share_of_atoms": 0.25, "formation_energy_eV_per_atom": -0.361, "structure_is_from": "the Materials Project"}], "energy_above_that_mixture_meV_per_atom": 27}, "structure": {"cell": {"a": 7.628, "b": 4.381, "c": 8.19, "beta": 107.91}, "sites": [["Tl", "1a", 0, 0, 0], ["Tl", "1e", 0.5, 0.5, 0], ["Bi", "1f", 0, 0.5, 0.5], ["As", "1g", 0.5, 0, 0.5], ["Te", "2m", 0.257, 0, 0.7195], ["Te", "2n", 0.28, 0.5, 0.2911]], "relaxed_in": "r²SCAN+rVV10", "before_relaxation": {"source": "a calculated one, made by putting other elements into a structure from the Materials Project or the Crystallography Open Database and relaxing it with the learned potential PET-OMat", "space_group": "P2/m", "cell": {"a": 7.718, "b": 4.458, "c": 8.305, "beta": 108.07}, "sites": [["Tl", "1a", 0, 0, 0], ["Tl", "1e", 0.5, 0.5, 0], ["Bi", "1f", 0, 0.5, 0.5], ["As", "1g", 0.5, 0, 0.5], ["Te", "2m", 0.2568, 0, 0.7163], ["Te", "2n", 0.2819, 0.5, 0.2947]]}}, "notes_on_the_results": {"notes": ["The values with spin–orbit coupling rest on a further run, with no atom moved. All the others leave it out. In our tests on four compounds of Pb, formation energies lay 0.12 eV per atom below measured enthalpies on average without the coupling, and 0.03 below with it. Its states at the Fermi level have no value with spin–orbit coupling, since the mesh of k-points doesn't resolve so few.", "With a gap as narrow as this crystal's, r²SCAN+rVV10 can put the wrong valley lowest, as it does in Ge.", "The formation energy is relative to hcp Tl, rhombohedral Bi, grey As and trigonal Te.", "No moments survive from a start with parallel spins.", "The band gap is indirect, from a point near k = (0.25, 0, −0.47) to Γ. The least direct gap lies at Γ. Here k is in the reciprocal axes of the conventional cell.", "With spin–orbit coupling it has no gap, as the valence and conduction bands overlap by at least 0.08 eV."], "on_the_method": {"known_error": "On compounds with a large volume per atom in our tests, it missed measured formation enthalpies by 0.06 eV per atom and volumes by 1.7% on average. Its competing phases and elements may have used any of our builds. Put on one zero, their energies agreed within 0.13 meV per atom in nine of ten, but about one magnetic run in fifty ended in another state."}}, "run_times": {"relaxation_and_ground_state": ["The learned potential PET-MAD, first guess at the structure, which DFT may not use (8 atoms): 11 s on 4 vCPUs (Intel Xeon).", "r²SCAN+rVV10 single point, 4 runs (8 atoms): from 4 s (50 k-points, light settings) to 13 s (36 k-points, spin-polarised) on 4 vCPUs (Intel Xeon), summing to 34 s.", "r²SCAN+rVV10 relaxation, 2 runs (8 atoms): 19 s (144 k-points, 4 steps) and 24 s (72 k-points, 7 steps) on 4 vCPUs (Intel Xeon 6975P-C).", "r²SCAN+rVV10 single point with band energies, 3 runs (8 atoms, 96 k-points): from 12 s (bands at 58 k-points) to 20 s (bands at 162 k-points) on 4 vCPUs, summing to 49 s.", "r²SCAN+rVV10+SOC single point with band energies (8 atoms, 50 k-points, bands at 13 k-points): 30 s on 4 vCPUs (Intel Xeon).", "r²SCAN+rVV10+SOC single point with density of states (8 atoms, 80 k-points, 640-point k-mesh for the density of states): 11 s on one H100 GPU.", "Together these used 11 vCPU-minutes and 11 s of an H100."]}}